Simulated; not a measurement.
{"formula": "Rb2Co2O3", "space_group": "Pnma", "property": "relaxed structure and formation energy", "method": {"name": "r²SCAN+U (U = 2.3 eV on Co)", "program": "dft", "known_error": "On oxides and halides with a U in our tests, it missed measured formation enthalpies by 0.03 eV per atom and volumes by 1% on average. Its competing phases and elements may have used any of our builds. Put on one zero, their energies agreed within 0.13 meV per atom in nine of ten, but about one magnetic run in fifty ended in another state."}, "notes": ["A learned potential took the relaxation's first steps, and DFT finished it. No distortion of lower symmetry was looked for, except any that an order of spins or orbitals brings, so the crystal may be unstable against one.", "The hull is built from a list of measured and predicted phases of these elements, in the same method. Most of those were relaxed by a learned potential and then loosely by DFT, which in a few left the potential's cell as it was.", "The energies of the metals with a U, and of O₂, F₂ and Cl₂, each have a shift that is fitted to measured formation enthalpies.", "A label such as Rb1 counts that element's sites, in the structure's order.", "The formation energy is relative to bcc Rb, Co's fitted energy and O₂'s fitted energy.", "In our tests on oxides, the gap in r²SCAN with a U missed measured ones by 0.5 eV on average, and was about as often too wide as too narrow.", "r²SCAN+U can choose the wrong magnetic order, or give one to a crystal that really has none."], "caution": "Some of these results are doubtful; see the notes after them.", "values": {"formation_energy_eV_per_atom": -1.282, "energy_above_hull_meV_per_atom": 17, "band_gap_eV": 1.82, "gap_is_direct": true, "least_direct_gap_eV": 1.82, "density_g_per_cm3": 3.92, "volume_Å3_per_atom": 20.39, "magnetic_order": "ferrimagnetic", "kind_of_order_is_decided_in_this_method": true, "net_moment_μB_per_formula_unit": 0.0, "dimensions_of_bonding": 3, "is_polar": false, "nearest_neighbours_Å": {"Co–O": 1.82, "Rb–O": 2.85}, "neighbours": {"Rb1": "5 O (2 at 2.85, 2 at 2.93 and 1 at 2.98 Å)", "Rb2": "7 O at 2.89 to 3.45 Å", "Co1": "3 O (2 at 1.82 and 1 at 1.92 Å) [CoO₃ trigonal plane]", "Co2": "3 O (1 at 1.82 and 2 at 1.87 Å) [CoO₃ trigonal plane]", "O1": "2 Co at 1.82 and 1.92 Å (102° apart) and 4 Rb (1 at 2.89, 1 at 2.98 and 2 at 3.04 Å)", "O2": "2 Co at 1.82 and 1.87 Å (144° apart) and 4 Rb at 2.85 to 3.45 Å"}, "shortest_distances_of_other_pairs_Å": {"Co–Co": 2.91, "Rb–Co": 3.32, "Rb–Rb": 3.69}, "lowest_mixture_of_other_formulas": [{"formula": "Rb2CoO2", "space_group": "P2_1/c", "share_of_atoms": 0.714, "formation_energy_eV_per_atom": -1.324, "structure_is_by_analogy": true}, {"formula": "CoO", "space_group": "P6_3mc", "share_of_atoms": 0.286, "formation_energy_eV_per_atom": -1.233, "structure_is_from": "the Materials Project"}], "energy_above_that_mixture_meV_per_atom": 17}, "measured": ["Measured at an unlisted temperature: a = 11.729 Å, b = 6.058 Å and c = 8.004 Å (Sofin et al., Zeitschrift für anorganische und allgemeine Chemie 628, 2697, 2002; COD 1532298). The relaxed volume is 0.4% larger. In the measured cell, the relaxed fractional coordinates put every atom within 0.11 Å of its measured place.", "Measured: volume 20.31 Å³/atom (diffraction)."], "structure": {"cell": {"a": 11.846, "b": 6.072, "c": 7.937}, "sites": [["Rb", "4c", 0.0607, 0.25, 0.1232], ["Rb", "4c", 0.38, 0.25, 0.9985], ["Co", "4c", 0.1473, 0.25, 0.7251], ["Co", "4c", 0.2674, 0.25, 0.4053], ["O", "4c", 0.1236, 0.25, 0.4862], ["O", "8d", 0.1448, -0.0103, 0.8385]], "relaxed_in": "r²SCAN+U (U = 2.3 eV on Co)", "before_relaxation": {"source": "a measured one from the Crystallography Open Database", "space_group": "Pnma", "cell": {"a": 11.729, "b": 6.058, "c": 8.004}, "sites": [["Rb", "4c", 0.0633, 0.25, 0.1279], ["Rb", "4c", 0.3791, 0.25, 0.9928], ["Co", "4c", 0.1498, 0.25, 0.7173], ["Co", "4c", 0.2743, 0.25, 0.4039], ["O", "4c", 0.1267, 0.25, 0.49], ["O", "8d", 0.1504, 0.0013, 0.845]]}}, "notes_on_the_results": {"notes": ["Through its 3 O, each Co shares corners with 3 Co (Co–O–Co 102 to 144°). That count leaves out Rb.", "The CoO in the mixture lies 4 meV per atom below its usual form, which is in space group Fm-3m (COD 1533087).", "Learned potentials relaxed some other structures of this formula and put them higher, and DFT didn't calculate them, so one may still be lower.", "Its opposed Co moments are equal, as in an antiferromagnet, and it counts as ferrimagnetic only because no symmetry relates their sites.", "Occupations of the d shells' natural orbitals, out of 1 for each spin, with U = 2.3 eV on Co: Co1, majority 1.00 × 2, 0.99, 0.98, 0.95 and minority 0.99, 0.89, 0.23, 0.18, 0.08; Co2, majority 1.00 × 2, 0.99, 0.98, 0.95 and minority 0.99, 0.89, 0.24, 0.15, 0.09.", "The electrons with a U may settle in several states, and this is the lowest that a search found in this cell.", "The band gap is direct, at Γ. Both edges of the gap belong to the spin of the negative moments."]}, "run_times": {"relaxation_and_ground_state": ["The learned potential PET-OMat, first guess at the structure, which DFT may not use (28 atoms): 11 s on 4 vCPUs (AMD EPYC).", "r²SCAN+U single point, 52 runs (28 atoms): from 12 s (12 k-points, light settings) to 53 s (16 k-points, spin-polarised) on 4 vCPUs (AMD EPYC), summing to 36 min.", "r²SCAN+U single point, 11 runs (spin-polarised): from 21 s (56 atoms, 8 k-points, light settings) to 53 s (28 atoms, 72 k-points) on 16 vCPUs (AMD EPYC), summing to 5.2 min.", "r²SCAN+U search for the lowest filling of the orbitals, 2 runs (28 atoms, 4 k-points, spin-polarised, light settings): 34 s to 2.8 min each on 4 vCPUs (AMD EPYC).", "r²SCAN+U relaxation, 3 runs (28 atoms, 16 k-points, spin-polarised): from 45 s (10 steps) to 54 s (9 steps) on 16 vCPUs (AMD EPYC), summing to 2.5 min.", "r²SCAN+U single point with band energies, 2 runs (28 atoms, 72 k-points, spin-polarised): 36 s (bands at 15 k-points) and 66 s (bands at 59 k-points) on 16 vCPUs (AMD EPYC).", "Together these used 5.2 vCPU-hours."]}}